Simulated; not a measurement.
{"formula": "La4As3F", "space_group": "Cmmm", "property": "relaxed structure and formation energy", "method": {"name": "r²SCAN+rVV10", "program": "dft"}, "notes": ["A learned potential took the relaxation's first steps, and DFT finished it. No distortion of lower symmetry was looked for, except any that an order of spins or orbitals brings, so the crystal may be unstable against one.", "The hull is built from a list of measured and predicted phases of these elements, in the same method. Most of those were relaxed by a learned potential and then loosely by DFT, which in a few left the potential's cell as it was.", "The states at the Fermi level are averaged over about 0.1 eV.", "A label such as La1 counts that element's sites, in the structure's order.", "The formation energy is relative to double hcp La, grey As and F₂ molecules.", "Our list of phases has no other structure of this formula, so none was compared."], "structure": {"cell": {"a": 8.465, "b": 11.946, "c": 4.277}, "sites": [["La", "4g", 0.2516, 0, 0], ["La", "4j", 0, 0.2467, 0.5], ["As", "2c", 0.5, 0, 0.5], ["As", "4e", 0.25, 0.25, 0], ["F", "2d", 0, 0, 0.5]], "relaxed_in": "r²SCAN+rVV10", "before_relaxation": {"source": "a calculated one from the Alexandria database", "space_group": "Cmmm", "cell": {"a": 8.523, "b": 12, "c": 4.302}, "sites": [["La", "4g", 0.2544, 0, 0], ["La", "4j", 0, 0.2469, 0.5], ["As", "2c", 0.5, 0, 0.5], ["As", "4e", 0.25, 0.25, 0], ["F", "2d", 0, 0, 0.5]]}}, "values": {"formation_energy_eV_per_atom": -2.044, "energy_above_hull_meV_per_atom": 92, "cohesive_energy_eV_per_atom": 5.42, "band_gap_eV": 0.0, "states_at_fermi_level_per_eV_per_atom": 0.41, "unenhanced_sommerfeld_coefficient_mJ_per_K2_per_mol_of_atoms": 0.97, "density_g_per_cm3": 6.14, "volume_Å3_per_atom": 27.03, "magnetic_order": "none", "dimensions_of_bonding": 3, "is_polar": false, "nearest_neighbours_Å": {"La–F": 2.95, "La–As": 2.99}, "neighbours": {"La1": "4 As (2 at 2.99 and 2 at 3.00 Å) and 2 F at 3.02 Å [LaAs₄F₂ octahedron]", "La2": "1 F at 2.95 Å and 5 As (4 at 3.01 and 1 at 3.03 Å) [LaFAs₅ octahedron]", "As1": "6 La (4 at 3.00 and 2 at 3.03 Å)", "As2": "6 La (2 at 2.99 and 4 at 3.01 Å)", "F": "6 La (2 at 2.95 and 4 at 3.02 Å)"}, "lowest_mixture_of_other_formulas": [{"formula": "LaAs", "space_group": "Fm-3m", "share_of_atoms": 0.75, "formation_energy_eV_per_atom": -1.834, "structure_is_from": "the Materials Project"}, {"formula": "LaF3", "space_group": "P6_3cm", "share_of_atoms": 0.167, "formation_energy_eV_per_atom": -4.559, "structure_is_from": "the Materials Project"}, {"formula": "La", "share_of_atoms": 0.083}], "energy_above_that_mixture_meV_per_atom": 92}, "notes_on_the_results": {"notes": ["Through its 4 As and 2 F, La1 shares edges with 12 La, and corners with 6 La (La–As/F–La 180°). Through its 5 As and 1 F, La2 shares edges with 12 La, and corners with 6 La (La–F/As–La 180°).", "No lower state came from starting with parallel or opposed spins."], "on_the_method": {"known_error": "On compounds with a large volume per atom in our tests, it missed measured formation enthalpies by 0.06 eV per atom and volumes by 1.7% on average. Its competing phases and elements may have used any of our builds. Put on one zero, their energies agreed within 0.13 meV per atom in nine of ten, but about one magnetic run in fifty ended in another state."}}, "run_times": {"relaxation_and_ground_state": ["The learned potential PET-MAD, first guess at the structure, which DFT may not use (8 atoms): 9 s on 4 vCPUs (AMD EPYC).", "r²SCAN+rVV10 single point, 8 runs (8 atoms): from 13 s (144 k-points, light settings) to 43 s (144 k-points, spin-polarised, light settings) on 4 vCPUs (Intel Xeon), summing to 3.1 min.", "r²SCAN+rVV10 single point, 4 runs (16 atoms, spin-polarised, light settings): from 12 s (72 k-points) to 22 s (96 k-points) on 16 vCPUs (Intel Xeon), summing to 68 s.", "r²SCAN+rVV10 relaxation (8 atoms, 225 k-points, 5 steps): 14 s on 16 vCPUs (Intel Xeon).", "r²SCAN+rVV10 single point with band energies (8 atoms, 224 k-points, bands at 168 k-points): 8 s on 16 vCPUs (AMD EPYC).", "Together these used 37 vCPU-minutes."]}}